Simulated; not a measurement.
{"material": "β-Al₁.₂₅In₀.₅Ga₀.₂₅O₃/β-AlIn₀.₅Ga₀.₅O₃ on β-Ga₂O₃(−201)", "family": "junctions of β-Ga₂O₃'s alloys", "design": {"substrate": "beta-Ga2O3", "face": "-201", "first": "beta-Al1.25In0.5Ga0.25O3", "second": "beta-AlIn0.5Ga0.5O3"}, "junction": "β-Al₁.₂₅In₀.₅Ga₀.₂₅O₃/β-AlIn₀.₅Ga₀.₅O₃ on β-Ga₂O₃(−201)", "structure": "β-gallia", "substrate": "β-Ga₂O₃", "face": "(−201)", "method": {"program": "dft", "version": "0.2.0 for most permittivities and relaxations of superlattices", "settings": "PAW at 520 eV. Each layer is relaxed in r²SCAN as a strained bulk crystal. Its band edges are those of a dielectric-dependent hybrid, which is PBE0 with its share of exact exchange set once to the inverse of the layer's electronic permittivity in r²SCAN. r²SCAN adds the shifts from a finer k-mesh and from spin–orbit coupling. The potentials at the atoms of an r²SCAN superlattice line up the two layers, whose middles are held while the interfaces relax, and the barriers are the mean of its two interfaces'."}, "check_against_measurements": {"summary": "The barrier for electrons was compared with 10 measured junctions of β-(Al,Ga)₂O₃ on β-Ga₂O₃ (Bhuiyan et al., 2020, 2021 and 2023; Wakabayashi et al., 2018), each a valence offset from photoemission plus measured gaps, with up to 52% Al, which was rounded to eighths. Its mean error was 0.07 eV in a value and 0.12 eV in a change between two junctions, but nine of the ten come from one laboratory and are uncertain by 0.15 to 0.2 eV, and four are on (100), which isn't offered here since its calculated value depends by up to 0.2 eV on where the alloy's cell is cut. The barrier for holes, on which the type of alignment rests, failed its check, and the face's effect, alloys with In or more Al, other substrates and the gaps are unchecked.", "properties": {"barrier for electrons": {"bar": "met", "least_change_taken_as_resolved": "0.2 eV"}}, "failed": {"barrier for holes": "an error in a change of 0.133 eV, against a bar of 0.06 and 0.125 for predicting no change"}}, "warnings": "An alloy is one small ordered cell, the interfaces are undoped, and the atoms don't vibrate. Whether a layer could be grown, or would relax its strain, separate or take another structure, is untested.", "definitions": "The barrier for electrons is the second layer's conduction edge less the first's, and that for holes is the first's valence edge less the second's. Of the four methods, the last is the result, and the only one that the check against measurements speaks of. The substrate only sets the lattice in the plane. Strain is positive under tension, against a lattice that in an alloy is interpolated linearly between calculated ones.", "barriers_from_the_first_layer_into_the_second_eV": {"r²SCAN": {"electrons": -0.308, "holes": -0.043}, "HSE06": {"electrons": -0.296, "holes": -0.053}, "dielectric-dependent hybrid": {"electrons": -0.335, "holes": -0.123}, "that hybrid with spin–orbit coupling": {"electrons": -0.335, "holes": -0.123}}, "calculated_alignment": "straddling (type I)", "layers": [{"material": "β-Al₁.₂₅In₀.₅Ga₀.₂₅O₃", "is_an_ordered_model_of_an_alloy": true, "strains_along_the_cell_vectors_in_the_plane_percent": [-1.17, -0.43], "principal_strains_in_the_plane_percent": [-1.17, -0.43], "strain_along_the_growth_percent": 1.04, "mean_bonds_A": {"In–O": 2.131, "Al–O": 1.967, "Al–O in tetrahedra": 1.781, "Ga–O in tetrahedra": 1.821}, "electronic_permittivity_r2scan": 3.32, "share_of_exact_exchange": 0.301, "orbitals_of_the_edges_r2scan": {"valence": {"O 2p": 0.97, "Al 3p": 0.019}, "conduction": {"O 2s": 0.272, "O 2p": 0.119, "In 5s": 0.265, "In 5p": 0.023, "Al 3s": 0.17, "Al 3p": 0.009, "Ga 4s": 0.141}}, "gap_eV": {"r²SCAN": 3.265, "HSE06": 4.337, "dielectric-dependent hybrid": 5.584, "that hybrid with spin–orbit coupling": 5.586}, "structure_before_relaxing_A": {"symbols": ["O", "O", "O", "O", "O", "O", "O", "O", "O", "O", "O", "O", "In", "Al", "In", "Al", "Al", "Al", "Al", "Ga"], "cell": [[14.736743, 0.0, 0.0], [0.0, 3.039, 0.0], [3.444544, 0.0, 4.696088]], "positions": [[3.296923, 0.0, 1.019051], [10.665294, 1.5195, 1.019051], [13.062981, 0.0, 1.033139], [5.694609, 1.5195, 1.033139], [8.222229, 0.0, 1.244463], [15.590601, 1.5195, 1.244463], [9.959059, 0.0, 3.451625], [2.590687, 1.5195, 3.451625], [5.118307, 0.0, 3.662949], [12.486679, 1.5195, 3.662949], [14.884365, 0.0, 3.677037], [7.515993, 1.5195, 3.677037], [5.03116, 0.0, 0.028177], [12.399532, 1.5195, 0.028177], [13.150128, 0.0, 4.667912], [5.781756, 1.5195, 4.667912], [14.736586, 0.0, 1.807994], [7.368214, 1.5195, 1.807994], [3.444702, 0.0, 2.888094], [10.813073, 1.5195, 2.888094]]}, "structure_after_relaxing_A": {"symbols": ["O", "O", "O", "O", "O", "O", "O", "O", "O", "O", "O", "O", "In", "Al", "In", "Al", "Al", "Al", "Al", "Ga"], "cell": [[14.736743, 0.0, 0.0], [0.0, 3.039, 0.0], [3.430184, 0.0, 4.722011]], "positions": [[3.095505, 0.0, 1.123852], [10.918513, 1.5195, 0.992633], [13.229359, -0.0, 0.895846], [5.720578, 1.5195, 1.208305], [8.084279, 0.0, 1.398273], [15.520589, 1.5195, 1.27329], [10.021663, -0.0, 3.37841], [2.645405, 1.5195, 3.436139], [4.931233, 0.0, 3.813893], [12.537197, 1.5195, 3.503108], [15.072173, -0.0, 3.593595], [7.247699, 1.5195, 3.686165], [4.952433, 0.0, 0.028841], [12.579354, 1.5195, -0.063637], [13.196199, 0.0, 4.73338], [5.581914, 1.5195, 4.759197], [14.77426, -0.0, 1.795963], [7.295147, 1.5195, 1.911477], [3.383187, 0.0, 2.924111], [10.882584, 1.5195, 2.827267]]}}, {"material": "β-AlIn₀.₅Ga₀.₅O₃", "is_an_ordered_model_of_an_alloy": true, "strains_along_the_cell_vectors_in_the_plane_percent": [-1.62, -0.95], "principal_strains_in_the_plane_percent": [-1.62, -0.95], "strain_along_the_growth_percent": 1.44, "mean_bonds_A": {"In–O": 2.127, "Al–O": 1.968, "Al–O in tetrahedra": 1.788, "Ga–O in tetrahedra": 1.829}, "electronic_permittivity_r2scan": 3.44, "share_of_exact_exchange": 0.291, "orbitals_of_the_edges_r2scan": {"valence": {"O 2p": 0.97, "Al 3p": 0.018}, "conduction": {"O 2s": 0.264, "O 2p": 0.135, "In 5s": 0.232, "In 5p": 0.024, "Al 3s": 0.102, "Al 3p": 0.01, "Ga 4s": 0.229}}, "gap_eV": {"r²SCAN": 2.914, "HSE06": 3.988, "dielectric-dependent hybrid": 5.126, "that hybrid with spin–orbit coupling": 5.128}, "structure_before_relaxing_A": {"symbols": ["O", "O", "O", "O", "O", "O", "O", "O", "O", "O", "O", "O", "In", "Al", "In", "Al", "Al", "Ga", "Al", "Ga"], "cell": [[14.736743, 0.0, 0.0], [0.0, 3.039, 0.0], [3.468076, 0.0, 4.728892]], "positions": [[3.302029, 0.0, 1.02617], [10.670401, 1.5195, 1.02617], [13.068157, 0.0, 1.040356], [5.699786, 1.5195, 1.040356], [8.228465, 0.0, 1.253156], [15.596837, 1.5195, 1.253156], [9.976354, 0.0, 3.475736], [2.607983, 1.5195, 3.475736], [5.136662, 0.0, 3.688536], [12.505033, 1.5195, 3.688536], [14.90279, 0.0, 3.702723], [7.534418, 1.5195, 3.702723], [5.031301, 0.0, 0.028373], [12.399673, 1.5195, 0.028373], [13.173518, 0.0, 4.700519], [5.805146, 1.5195, 4.700519], [14.745646, 0.0, 1.820624], [7.377274, 1.5195, 1.820624], [3.459173, 0.0, 2.908269], [10.827545, 1.5195, 2.908269]]}, "structure_after_relaxing_A": {"symbols": ["O", "O", "O", "O", "O", "O", "O", "O", "O", "O", "O", "O", "In", "Al", "In", "Al", "Al", "Ga", "Al", "Ga"], "cell": [[14.736743, 0.0, 0.0], [0.0, 3.039, 0.0], [3.424913, 0.0, 4.759716]], "positions": [[3.081755, -0.0, 1.149091], [10.918214, 1.5195, 0.984015], [13.233516, 0.0, 0.891192], [5.628904, 1.5195, 1.2705], [8.149829, -0.0, 1.345905], [15.51059, 1.5195, 1.293833], [10.011827, 0.0, 3.413811], [2.651066, 1.5195, 3.465883], [4.928141, -0.0, 3.868524], [12.532752, 1.5195, 3.489216], [15.079901, 0.0, 3.610625], [7.243443, 1.5195, 3.775701], [4.948573, -0.0, 0.042468], [12.594672, 1.5195, -0.066787], [13.213083, 0.0, 4.717248], [5.566984, 1.5195, 4.826503], [14.769479, 0.0, 1.810564], [7.293885, 1.5195, 1.936476], [3.392178, -0.0, 2.949153], [10.867772, 1.5195, 2.823241]]}}], "superlattice": {"thicknesses_A": {"β-Al₁.₂₅In₀.₅Ga₀.₂₅O₃": 14.2, "β-AlIn₀.₅Ga₀.₅O₃": 14.3}, "atoms_held": [1, 4, 7, 10, 13, 16, 19, 22, 25, 28, 31, 34, 37, 40, 43, 46, 49, 52, 55, 58, 61, 64, 67, 70, 73, 76, 79, 82, 85, 88, 91, 94, 97, 100, 103, 106, 109, 112, 115, 118], "structure_before_relaxing_A": {"symbols": ["O", "O", "O", "O", "O", "O", "O", "O", "O", "O", "O", "O", "O", "O", "O", "O", "O", "O", "O", "O", "O", "O", "O", "O", "O", "O", "O", "O", "O", "O", "O", "O", "O", "O", "O", "O", "In", "In", "In", "Al", "Al", "Al", "In", "In", "In", "Al", "Al", "Al", "Al", "Al", "Al", "Al", "Al", "Al", "Al", "Al", "Al", "Ga", "Ga", "Ga", "O", "O", "O", "O", "O", "O", "O", "O", "O", "O", "O", "O", "O", "O", "O", "O", "O", "O", "O", "O", "O", "O", "O", "O", "O", "O", "O", "O", "O", "O", "O", "O", "O", "O", "O", "O", "In", "In", "In", "Al", "Al", "Al", "In", "In", "In", "Al", "Al", "Al", "Al", "Al", "Al", "Ga", "Ga", "Ga", "Al", "Al", "Al", "Ga", "Ga", "Ga"], "cell": [[14.736743, 0.0, 0.0], [0.0, 3.039, 0.0], [5.828548, 0.0, 28.445181]], "positions": [[3.095505, 0.0, 1.123852], [6.525689, 0.0, 5.845863], [9.955873, 0.0, 10.567874], [10.918513, 1.5195, 0.992633], [14.348697, 1.5195, 5.714644], [3.042138, 1.5195, 10.436655], [13.229359, 0.0, 0.895846], [1.9228, 0.0, 5.617857], [5.352984, 0.0, 10.339868], [5.720578, 1.5195, 1.208305], [9.150762, 1.5195, 5.930316], [12.580946, 1.5195, 10.652327], [8.084279, 0.0, 1.398273], [11.514463, 0.0, 6.120284], [14.944647, 0.0, 10.842295], [0.783846, 1.5195, 1.27329], [4.21403, 1.5195, 5.995301], [7.644214, 1.5195, 10.717312], [10.021663, 0.0, 3.37841], [13.451847, 0.0, 8.100421], [16.882031, 0.0, 12.822432], [2.645405, 1.5195, 3.436139], [6.075589, 1.5195, 8.15815], [9.505773, 1.5195, 12.880161], [4.931233, 0.0, 3.813893], [8.361417, 0.0, 8.535904], [11.791601, 0.0, 13.257915], [12.537197, 1.5195, 3.503108], [15.967381, 1.5195, 8.225119], [4.660822, 1.5195, 12.94713], [15.072173, 0.0, 3.593595], [3.765614, 0.0, 8.315606], [7.195798, 0.0, 13.037617], [7.247699, 1.5195, 3.686165], [10.677883, 1.5195, 8.408176], [14.108067, 1.5195, 13.130187], [4.952433, 0.0, 0.028841], [8.382617, 0.0, 4.750852], [11.812801, 0.0, 9.472863], [18.407902, 1.5195, 28.381544], [1.272795, 1.5195, 4.658374], [4.702979, 1.5195, 9.380385], [13.196199, 0.0, 4.73338], [16.626383, 0.0, 9.455391], [5.319824, 0.0, 14.177402], [5.581914, 1.5195, 4.759197], [9.012098, 1.5195, 9.481208], [12.442282, 1.5195, 14.203219], [14.77426, 0.0, 1.795963], [3.467701, 0.0, 6.517974], [6.897885, 0.0, 11.239985], [7.295147, 1.5195, 1.911477], [10.725331, 1.5195, 6.633488], [14.155515, 1.5195, 11.355499], [3.383187, 0.0, 2.924111], [6.813371, 0.0, 7.646122], [10.243555, 0.0, 12.368133], [10.882584, 1.5195, 2.827267], [14.312768, 1.5195, 7.549278], [3.006209, 1.5195, 12.271289], [13.372307, 0.0, 15.315124], [16.79722, 0.0, 20.07484], [5.48539, 0.0, 24.834556], [6.472023, 1.5195, 15.150048], [9.896936, 1.5195, 19.909764], [13.321849, 1.5195, 24.66948], [8.787325, 0.0, 15.057225], [12.212238, 0.0, 19.816941], [15.637151, 0.0, 24.576657], [15.919456, 1.5195, 15.436533], [4.607626, 1.5195, 20.196249], [8.032539, 1.5195, 24.955965], [3.703638, 0.0, 15.511938], [7.128551, 0.0, 20.271654], [10.553464, 0.0, 25.03137], [11.064399, 1.5195, 15.459866], [14.489312, 1.5195, 20.219582], [17.914225, 1.5195, 24.979298], [5.565636, 0.0, 17.579844], [8.990549, 0.0, 22.33956], [12.415462, 0.0, 27.099276], [12.941618, 1.5195, 17.631916], [16.366531, 1.5195, 22.391632], [19.791444, 1.5195, 27.151348], [15.218693, 0.0, 18.034557], [18.643606, 0.0, 22.794273], [7.331776, 0.0, 27.553989], [8.086561, 1.5195, 17.655249], [11.511474, 1.5195, 22.414965], [14.936387, 1.5195, 27.174681], [10.63371, 0.0, 17.776658], [14.058623, 0.0, 22.536374], [17.483536, 0.0, 27.29609], [17.533995, 1.5195, 17.941734], [6.222165, 1.5195, 22.70145], [9.647078, 1.5195, 27.461166], [15.239125, 0.0, 14.208501], [3.927295, 0.0, 18.968217], [7.352208, 0.0, 23.727933], [8.148481, 1.5195, 14.099246], [11.573394, 1.5195, 18.858962], [14.998307, 1.5195, 23.618678], [8.766892, 0.0, 18.883281], [12.191805, 0.0, 23.642997], [15.616718, 0.0, 28.402713], [15.857536, 1.5195, 18.992536], [19.282449, 1.5195, 23.752252], [2.142071, 1.5195, 0.066787], [10.323288, 0.0, 15.976597], [13.748201, 0.0, 20.736313], [17.173114, 0.0, 25.496029], [17.584437, 1.5195, 16.102509], [6.272607, 1.5195, 20.862225], [9.69752, 1.5195, 25.621941], [13.68273, 0.0, 17.115186], [17.107643, 0.0, 21.874902], [5.795813, 0.0, 26.634618], [6.421581, 1.5195, 16.989274], [9.846494, 1.5195, 21.74899], [13.271407, 1.5195, 26.508706]]}, "structure_after_relaxing_A": {"symbols": ["O", "O", "O", "O", "O", "O", "O", "O", "O", "O", "O", "O", "O", "O", "O", "O", "O", "O", "O", "O", "O", "O", "O", "O", "O", "O", "O", "O", "O", "O", "O", "O", "O", "O", "O", "O", "In", "In", "In", "Al", "Al", "Al", "In", "In", "In", "Al", "Al", "Al", "Al", "Al", "Al", "Al", "Al", "Al", "Al", "Al", "Al", "Ga", "Ga", "Ga", "O", "O", "O", "O", "O", "O", "O", "O", "O", "O", "O", "O", "O", "O", "O", "O", "O", "O", "O", "O", "O", "O", "O", "O", "O", "O", "O", "O", "O", "O", "O", "O", "O", "O", "O", "O", "In", "In", "In", "Al", "Al", "Al", "In", "In", "In", "Al", "Al", "Al", "Al", "Al", "Al", "Ga", "Ga", "Ga", "Al", "Al", "Al", "Ga", "Ga", "Ga"], "cell": [[14.736743, 0.0, 0.0], [0.0, 3.039, 0.0], [5.828548, 0.0, 28.445181]], "positions": [[3.098812, 0.0, 1.139083], [6.525689, 0.0, 5.845863], [9.956114, 0.0, 10.568974], [10.909965, 1.5195, 0.973406], [14.348697, 1.5195, 5.714644], [3.037984, 1.5195, 10.443202], [13.224244, -0.0, 0.884664], [1.9228, 0.0, 5.617857], [5.354626, 0.0, 10.338291], [5.738333, 1.5195, 1.227501], [9.150762, 1.5195, 5.930316], [12.579056, 1.5195, 10.64822], [8.097742, 0.0, 1.393582], [11.514463, 0.0, 6.120284], [14.947294, 0.0, 10.849088], [0.778776, 1.5195, 1.277843], [4.21403, 1.5195, 5.995301], [7.645517, 1.5195, 10.717126], [10.02424, 0.0, 3.374631], [13.451847, 0.0, 8.100421], [16.889701, 0.0, 12.847546], [2.645392, 1.5195, 3.444179], [6.075589, 1.5195, 8.15815], [9.508488, 1.5195, 12.88364], [4.932717, 0.0, 3.816972], [8.361417, 0.0, 8.535904], [11.785771, -0.0, 13.267623], [12.534362, 1.5195, 3.495659], [15.967381, 1.5195, 8.225119], [4.68055, 1.5195, 12.923554], [15.069193, -0.0, 3.593144], [3.765614, 0.0, 8.315606], [7.211317, 0.0, 13.037556], [7.253676, 1.5195, 3.687066], [10.677883, 1.5195, 8.408176], [14.093845, 1.5195, 13.124205], [4.973975, 0.0, 0.056321], [8.382617, 0.0, 4.750852], [11.810511, -0.0, 9.469296], [18.408442, 1.5195, 28.364006], [1.272795, 1.5195, 4.658374], [4.70426, 1.5195, 9.381144], [13.193542, -0.0, 4.728193], [16.626383, 0.0, 9.455391], [5.348815, 0.0, 14.155026], [5.582553, 1.5195, 4.758953], [9.012098, 1.5195, 9.481208], [12.43006, 1.5195, 14.219272], [14.765918, -0.0, 1.793909], [3.467701, 0.0, 6.517974], [6.900483, 0.0, 11.238847], [7.317226, 1.5195, 1.914014], [10.725331, 1.5195, 6.633488], [14.151286, 1.5195, 11.350476], [3.381473, -0.0, 2.933088], [6.813371, 0.0, 7.646122], [10.243252, -0.0, 12.369922], [10.880947, 1.5195, 2.809578], [14.312768, 1.5195, 7.549278], [3.0134, 1.5195, 12.279138], [13.368087, -0.0, 15.298957], [16.79722, 0.0, 20.07484], [5.484978, -0.0, 24.833133], [6.479542, 1.5195, 15.170327], [9.896936, 1.5195, 19.909764], [13.325169, 1.5195, 24.663735], [8.791336, 0.0, 15.06939], [12.212238, 0.0, 19.816941], [15.634931, -0.0, 24.579155], [15.901155, 1.5195, 15.41441], [4.607626, 1.5195, 20.196249], [8.033435, 1.5195, 24.959658], [3.691697, -0.0, 15.520853], [7.128551, 0.0, 20.271654], [10.547023, -0.0, 25.021433], [11.068462, 1.5195, 15.455833], [14.489312, 1.5195, 20.219582], [17.912985, 1.5195, 24.979936], [5.566446, 0.0, 17.587406], [8.990549, 0.0, 22.33956], [12.406247, -0.0, 27.074594], [12.941807, 1.5195, 17.623519], [16.366531, 1.5195, 22.391632], [19.788154, 1.5195, 27.148131], [15.218152, -0.0, 18.03018], [18.643606, 0.0, 22.794273], [7.337457, 0.0, 27.544025], [8.091416, 1.5195, 17.66167], [11.511474, 1.5195, 22.414965], [14.915306, 1.5195, 27.199457], [10.637071, 0.0, 17.777894], [14.058623, 0.0, 22.536374], [17.467129, -0.0, 27.297189], [17.529216, 1.5195, 17.940284], [6.222165, 1.5195, 22.70145], [9.661297, 1.5195, 27.466302], [15.215843, -0.0, 14.179425], [3.927295, 0.0, 18.968217], [7.354376, 0.0, 23.731202], [8.147907, 1.5195, 14.117515], [11.573394, 1.5195, 18.858962], [14.997444, 1.5195, 23.61842], [8.76981, 0.0, 18.888378], [12.191805, 0.0, 23.642997], [15.587248, -0.0, 28.426224], [15.856999, 1.5195, 18.992475], [19.282449, 1.5195, 23.752252], [2.152598, 1.5195, 0.05112], [10.330798, 0.0, 15.979728], [13.748201, 0.0, 20.736313], [17.170585, -0.0, 25.498022], [17.559929, 1.5195, 16.099587], [6.272607, 1.5195, 20.862225], [9.700506, 1.5195, 25.627197], [13.68444, 0.0, 17.105599], [17.107643, 0.0, 21.874902], [5.795664, -0.0, 26.6325], [6.424675, 1.5195, 17.007817], [9.846494, 1.5195, 21.74899], [13.263761, 1.5195, 26.501427]]}}, "run_times": ["r²SCAN relaxation of a strained layer in the DFT code, 2 runs (20 atoms): 22 to 32 s each on 16 vCPUs (AMD EPYC).", "r²SCAN bands and permittivity of a strained layer in the DFT code, 2 runs (20 atoms): 38 to 71 s each on 16 vCPUs (AMD EPYC, Intel Xeon).", "r²SCAN, HSE06, dielectric-dependent hybrid and spin–orbit levels of a strained layer in the DFT code, 2 runs (20 atoms): 33 to 43 s each on 16 vCPUs (AMD EPYC).", "r²SCAN relaxation of the superlattice (120 atoms): 47 s on 16 vCPUs (AMD EPYC)."]}